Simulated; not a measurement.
{"formula": "C6H14N2O10", "space_group": "P-1", "property": "effective masses", "method": {"name": "r²SCAN+rVV10 without spin–orbit coupling or phonons, as the bare bands' conductivity masses, averaged over each edge's carriers at 300 K", "program": "The DFT code and BoltzTraP2 26.3.1"}, "notes": ["A carrier's mass is the harmonic mean over directions.", "The distance to the next band is the least at one k-point, among the states within 0.1 eV of the edge.", "Coordinates of k are in the reciprocal axes of the conventional cell.", "The remaining notes are on the crystal's structure and ground state.", "In a crystal of molecules, the gap in r²SCAN+rVV10 was typically 35 to 45% narrower than by G₀W₀ in our tests."], "values": {"electron_mass_mₑ": 6.0, "electron_masses_by_direction_mₑ": {"at 12° from a": 3.3, "at 15° from [01−1]": 7.4, "at 13° from [011]": 17}, "electron_density_of_states_mass_mₑ": 5.9, "effective_density_of_conduction_states_at_300_K_per_cm3": 3.6e+20, "conduction_bottom_at": "zone-boundary point k = (0.5, 0, 0)", "distance_to_the_next_conduction_band_eV": 0.01, "hole_mass_mₑ": 3.5, "hole_masses_by_direction_mₑ": {"at 4° from c": 1.7, "at 20° from the normal to the ac plane": 4.2, "at 18° from the normal to the bc plane": 39}, "hole_density_of_states_mass_mₑ": 5.8, "effective_density_of_valence_states_at_300_K_per_cm3": 3.5e+20, "valence_top_at": "zone-boundary point k = (0, 0.5, 0)", "distance_to_the_next_valence_band_eV": 0.15}, "structure": {"cell": {"a": 4.617, "b": 7.785, "c": 7.937, "alpha": 64.96, "beta": 86, "gamma": 86.76}, "sites": [["C", "2i", 0.0421, 0.3742, 0.1928], ["C", "2i", 0.0394, 0.4164, 0.8627], ["C", "2i", 0.0753, 0.7, 0.9366], ["H", "2i", 0.0661, 0.6321, 0.2281], ["H", "2i", 0.1611, 0.9692, 0.8476], ["H", "2i", 0.2771, 0.3536, 0.2023], ["H", "2i", 0.3118, 0.6862, 0.9335], ["H", "2i", 0.3435, 0.9928, 0.1602], ["H", "2i", 0.3929, 0.2826, 0.8254], ["H", "2i", 0.4842, 0.8761, 0.3457], ["O", "2i", 0.0136, 0.1085, 0.1157], ["O", "2i", 0.0486, 0.279, 0.5131], ["O", "2i", 0.3038, 0.8191, 0.5859], ["O", "2i", 0.3441, 0.3982, 0.8442], ["O", "2i", 0.4795, 0.083, 0.7879], ["N", "2i", 0.0792, 0.7325, 0.6108]], "relaxed_in": "r²SCAN+rVV10", "starting_structure": "a measured one from the Crystallography Open Database"}, "ground_state": {"method": "r²SCAN+rVV10", "program": "dft", "energy_above_hull_meV_per_atom": 348, "magnetic_order": "none"}, "notes_on_the_results": {"notes": ["The remaining notes are on the crystal's structure and ground state.", "Its volume ends 5% smaller than in the measured structure from which it began. The calculation leaves out thermal and zero-point expansion."], "on_the_method": {"known_error": "We have no test on crystals of molecules or on bands as narrow as its electrons' and holes', whose masses depend strongly on the functional, and whose real carriers often hop as small polarons."}}, "run_times": {"this_property": ["r²SCAN+rVV10 single point with band energies, 5 runs (32 atoms, 45 k-points): from 10 s (bands at 295 k-points) to 16 s (bands at 320 k-points) on 16 vCPUs (Intel Xeon), summing to 62 s.", "BoltzTraP2, band interpolation and Boltzmann transport (32 atoms, 4 bands, 643 irreducible k-points): 10 s on 4 vCPUs (AMD EPYC).", "Together these used 17 vCPU-minutes."]}}